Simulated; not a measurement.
{"formula": "Li2ScGaBr6", "space_group": "R3", "property": "electric field gradients and quadrupole couplings", "method": {"name": "r²SCAN+rVV10", "program": "dft", "known_error": "In our tests on 74 crystals, 83 quadrupole couplings of various elements lay typically 10% from the measured ones, and within 25% four times in five, though small ones can be far off."}, "notes": ["The gradients are for atoms at rest. Vzz is the tensor's principal value of largest size. A coupling is the size of eQVzz/h, for the isotope's tabulated quadrupole moment Q (Stone, IAEA, INDC(NDS)-0833, 2021). A site's number counts its element's sites in the structure's order.", "The remaining notes are on the crystal's structure and ground state.", "The gap of a halide in r²SCAN+rVV10 is typically 25 to 35% too narrow, by our tests."], "values": {"sites": {"Li1": {"Vzz_1e21_V_per_m2": 0.007, "asymmetry": 0.0, "isotope": "7Li", "quadrupole_coupling_size_MHz": 0.0072, "highest_NQR_line_MHz": 0.0036}, "Li2": {"Vzz_1e21_V_per_m2": 0.0}, "Sc": {"Vzz_1e21_V_per_m2": 0.108, "asymmetry": 0.0, "isotope": "45Sc", "quadrupole_coupling_size_MHz": 0.575, "highest_NQR_line_MHz": 0.123}, "Ga": {"Vzz_1e21_V_per_m2": 0.8, "asymmetry": 0.0, "isotope": "69Ga", "quadrupole_coupling_size_MHz": 3.29, "highest_NQR_line_MHz": 1.64}, "Br1": {"Vzz_1e21_V_per_m2": 12.1, "asymmetry": 0.72, "Vzz_axis": "towards a neighbouring Sc", "isotope": "79Br", "quadrupole_coupling_size_MHz": 90.0, "highest_NQR_line_MHz": 48.7}, "Br2": {"Vzz_1e21_V_per_m2": 9.92, "asymmetry": 0.72, "Vzz_axis": "at 17° to its shortest bond (to Sc)", "isotope": "79Br", "quadrupole_coupling_size_MHz": 74.0, "highest_NQR_line_MHz": 40.1}}}, "structure": {"cell": {"a": 6.909, "c": 19.184}, "sites": [["Li", "3a", 0, 0, 0], ["Li", "3a", 0, 0, 0.4867], ["Sc", "3a", 0, 0, 0.6751], ["Ga", "3a", 0, 0, 0.1905], ["Br", "9b", 0.0079, 0.3386, 0.4138], ["Br", "9b", 0.0116, 0.6196, 0.255]], "relaxed_in": "r²SCAN+rVV10", "starting_structure": "a calculated one from the Alexandria database"}, "ground_state": {"method": "r²SCAN+rVV10", "program": "dft", "energy_above_hull_meV_per_atom": 67, "magnetic_order": "none"}, "notes_on_the_results": {"notes": ["By Löwdin's projections, Br1's p orbital along the axis of Vzz holds 1.76 electrons, and the two across it 1.88 each on average; Br2's p orbital along the axis of Vzz holds 1.74 electrons, and the two across it 1.87 each on average. These counts move charge from anions to cations, so they compare only between sites with like neighbours, and to about 0.03 electron. In our tests an imbalance of under 0.2 electron followed the gradient poorly.", "At Li2, Vzz is under 0.005 in size, and is counted as zero."]}, "run_times": {"this_property": ["r²SCAN+rVV10 single point with electric field gradients (10 atoms, 196 k-points): 45 s on 4 vCPUs (Intel Xeon).", "r²SCAN+rVV10 single point (10 atoms, 196 k-points): 45 s on 4 vCPUs (Intel Xeon).", "Together these used 6.0 vCPU-minutes."]}}